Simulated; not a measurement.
{"formula": "Na2NiCl2F2", "space_group": "C2/m", "property": "refractive index and optical absorption", "method": {"name": "r²SCAN+U by independent particles, moved to HSE06's gap, without excitons, local fields, phonons or spin–orbit coupling", "program": "dft", "known_error": "We have no test on magnets, and in our tests on 54 other crystals with direct gaps over 1.2 eV, it missed the refractive index measured below the gap by 3% on average."}, "notes": ["In a magnet one shift for all transitions is crude, and those within an ion's own shell, which colour many such crystals, are missing.", "The onsets share the error of HSE06's gap. In our tests on 44 magnetic insulators of 3d metals, HSE06 missed the measured gap, mostly an edge of absorption, by 0.7 eV on average, and was usually too wide.", "Coordinates of k are in the reciprocal axes of the conventional cell.", "The remaining notes are on the crystal's structure and ground state.", "In our tests on five chlorides and bromides, the gap in r²SCAN with a U was up to 1.5 eV too narrow. We have tested no fluoride, whose gap may be several eV too narrow.", "r²SCAN+U can choose the wrong magnetic order, or give one to a crystal that really has none."], "caution": "The crystal's structure or ground state is in some doubt; see the notes after the results.", "structure": {"cell": {"a": 11.841, "b": 3.578, "c": 6.426, "beta": 120.16}, "sites": [["Na", "4i", 0.2077, 0, 0.6704], ["Ni", "2a", 0, 0, 0], ["Cl", "4i", 0.4268, 0, 0.1687], ["F", "4i", 0.1711, 0, 0.292]], "relaxed_in": "r²SCAN+U (U = 2.4 eV on Ni)", "starting_structure": "a calculated one from the Alexandria database"}, "values": {"refractive_index_at_long_wavelengths": 1.61, "electronic_permittivity": 2.59, "refractive_index_at_589_nm": 1.63, "refractive_index_at_589_nm_by_polarisation": {"at 57° from a": 1.57, "at 27° from c": 1.65, "along b": 1.67}, "birefringence_at_long_wavelengths": 0.093, "birefringence_at_589_nm": 0.103, "abbe_number": 44, "onset_of_direct_absorption_at_1_per_μm_eV": 5.27, "onset_above_band_gap_eV": 0.59, "onset_of_direct_absorption_at_10_per_μm_eV": 5.61, "direct_absorption_at_589_nm_per_μm": 0, "efficiency_of_an_ideal_solar_cell_0.5_μm_thick_by_direct_absorption_percent": 0.0}, "ground_state": {"method": "r²SCAN+U", "program": "dft", "energy_above_hull_meV_per_atom": 29, "magnetic_order": "ferromagnetic", "kind_of_order_is_decided_in_this_method": false}, "notes_on_the_results": {"notes": ["Every transition is moved up by 1.02 eV, which makes the least direct gap 5.12 eV, as in HSE06. The band gap in HSE06 is 4.67 eV, and without a phonon or the flip of a spin nothing is absorbed between the two.", "The transition across r²SCAN+U's least direct gap, at a point near k = (1, 0.15, −0.5), is weak: its Kane energy 2|p|²/m is 0.02 eV, as a mean over polarisations. The first transition at that point whose mean Kane energy is 1 eV or more lies 0.92 eV higher.", "Some polarisation reaches 1 per μm at 5.22 eV, and at 5.86 eV all of them do, a spread of 0.64 eV. The first polarisation lies along b and the last at 55° from a, 90° apart.", "Up to 12 eV, the mean ε₂, smoothed by 0.1 eV, has peaks of 1.2 at 6.3 eV and 3.8 at 11.7 eV.", "The remaining notes are on the crystal's structure and ground state.", "The magnetic order is undecided, since the lowest states are too close to rank with confidence."]}, "run_times": {"this_property": ["HSE06 single point with band energies (7 atoms, 48 k-points, bands at 7 k-points, spin-polarised): 10 s on 16 vCPUs (AMD EPYC).", "r²SCAN+U single point with independent-particle optics (7 atoms, 384 k-points, 63 bands, k·p interpolation between the k-points, spin-polarised): 20 s on 16 vCPUs (Intel Xeon).", "r²SCAN+U single point with independent-particle optics (7 atoms, 384 k-points, 1 k-point for the optics, 19 empty bands, spin-polarised): 12 s on 16 vCPUs (AMD EPYC).", "Together these used 11 vCPU-minutes."]}}